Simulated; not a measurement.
{"formula": "Li3BS3", "space_group": "Pnma", "property": "electric field gradients and quadrupole couplings", "method": {"name": "r²SCAN", "program": "our DFT code", "known_error": "In our tests on 74 crystals, 83 quadrupole couplings of various elements lay typically 10% from the measured ones, and within 25% four times in five, though small ones can be far off."}, "notes": ["The gradients are for atoms at rest. Vzz is the tensor's principal value of largest size. A coupling is the size of eQVzz/h, for the isotope's tabulated quadrupole moment Q (Stone, IAEA, INDC(NDS)-0833, 2021). A site's number counts its element's sites in the structure's order.", "The remaining notes are on the crystal's structure and ground state.", "The gap in r²SCAN is typically 20 to 30% too narrow, by our tests."], "caution": "Some of these results are doubtful; see the notes after them.", "values": {"sites": {"Li1": {"Vzz_1e21_V_per_m2": -0.026, "asymmetry": 0.61, "isotope": "7Li", "quadrupole_coupling_size_MHz": 0.025, "highest_NQR_line_MHz": 0.013}, "Li2": {"Vzz_1e21_V_per_m2": 0.092, "asymmetry": 0.39, "isotope": "7Li", "quadrupole_coupling_size_MHz": 0.089, "highest_NQR_line_MHz": 0.045}, "B": {"Vzz_1e21_V_per_m2": 2.72, "asymmetry": 0.01, "Vzz_axis": "at 89° to its shortest bond (to S)", "isotope": "11B", "quadrupole_coupling_size_MHz": 2.67, "highest_NQR_line_MHz": 1.34}, "S1": {"Vzz_1e21_V_per_m2": 8.94, "asymmetry": 0.85, "isotope": "33S", "quadrupole_coupling_size_MHz": 15.0, "highest_NQR_line_MHz": 8.36}, "S2": {"Vzz_1e21_V_per_m2": 8.99, "asymmetry": 0.74, "isotope": "33S", "quadrupole_coupling_size_MHz": 15.1, "highest_NQR_line_MHz": 8.2}}}, "structure": {"cell": {"a": 8.117, "b": 10.099, "c": 6.164}, "sites": [["Li", "4c", 0.0045, 0.25, 0.0479], ["Li", "8d", 0.17, 0.5095, 0.6039], ["B", "4c", 0.3809, 0.25, 0.8824], ["S", "4c", 0.2976, 0.25, 0.1584], ["S", "8d", 0.078, 0.5939, 0.2417]], "relaxed_in": "r²SCAN", "starting_structure": "a measured one from the Crystallography Open Database"}, "ground_state": {"method": "r²SCAN", "program": "our DFT code", "energy_above_hull_meV_per_atom": 0, "magnetic_order": "none"}, "notes_on_the_results": {"notes": ["Among the atoms of B, Vzz lies along 2 different directions.", "By Löwdin's projections, B's p orbital along the axis of Vzz holds 0.59 electrons, and the two across it 0.85 each on average. These counts move charge from anions to cations, so they compare only between sites with like neighbours, and to about 0.03 electron. In our tests such counts followed large changes of a gradient, but not always those of about 10%.", "Where the asymmetry is near 1, Vzz's sign and axis say little.", "The remaining notes are on the crystal's structure and ground state.", "Only estimates put some other structures of this formula higher, so one may still be lower. They rest partly on a stored DFT result in ABINIT's r²SCAN, shifted by a fit to the scale of our DFT code's r²SCAN, and partly on a structure that a learned potential relaxed, and DFT didn't."]}, "run_times": {"this_property": ["Our DFT code, r²SCAN single point with electric field gradients (28 atoms, 72 k-points): 6 s on 16 vCPUs (AMD EPYC).", "Our DFT code, r²SCAN single point (28 atoms, 72 k-points): 10 s on 16 vCPUs (AMD EPYC).", "Together these used 4.3 vCPU-minutes."]}}